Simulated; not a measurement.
{"formula": "BiPCl", "space_group": "C2/m", "property": "Bader charges", "method": {"name": "r²SCAN+rVV10, with Bader's analysis of the density", "program": "our DFT code", "known_error": "In our tests on over 100 crystals, our DFT code's and VASP's mean charges of an element differed by 0.01 e in the median, and by about 0.3 e at most, in perchlorates, where our DFT code's match a calculation with all the electrons."}, "notes": ["A Bader charge is not an oxidation state: in a salt it's usually smaller, and in an alloy it also counts how the atoms share the space.", "Our own script averages the atoms' charges, and gives any maximum of the density on a bond between two like atoms of a non-metal or metalloid to those atoms.", "The values leave out spin–orbit coupling.", "The remaining notes are on the crystal's structure and ground state.", "Without spin–orbit coupling, the gap in r²SCAN+rVV10 of a compound of Pb, Bi or Po can be far wider than the real one, as it is in PbTe and Bi₂Te₃.", "With spin–orbit coupling a gap in r²SCAN+rVV10 is usually too narrow, so it needn't be nearer the real one than the gap without."], "structure": {"cell": {"a": 9.558, "b": 4.172, "c": 8.039, "beta": 96.5}, "sites": [["Bi", "4i", 0.1736, 0, 0.2716], ["P", "4i", 0.3932, 0, 0.5292], ["Cl", "4i", 0.1279, 0, 0.8466]], "relaxed_in": "r²SCAN+rVV10", "starting_structure": "a calculated one from the Alexandria database"}, "values": {"mean_charges_e": {"Bi": 1.2, "P": -0.51, "Cl": -0.69}, "mean_basin_volumes_Å3": {"Bi": 25.0, "P": 23.4, "Cl": 30.5}}, "ground_state": {"method": "r²SCAN+rVV10", "program": "our DFT code", "energy_above_hull_meV_per_atom": 0, "magnetic_order": "none"}, "run_times": {"this_property": ["Our DFT code, r²SCAN+rVV10 single point with Bader charges (6 atoms, 240 k-points): 20 s on 4 vCPUs (Intel Xeon)."]}}